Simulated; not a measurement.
{"formula": "ScSiSe3", "space_group": "R-3", "property": "vacancy", "of": {"defect": "Se vacancy", "charge": 0}, "method": {"name": "r²SCAN+rVV10 supercell, relaxed in a fixed cell", "program": "dft", "known_error": "In 25 pure metals the vacancy's energy was 0.3 eV from the measured one on average and up to 1.1 eV off, and five vacancies other than O's in compounds with a gap were 0.2 to 1.1 eV too low; no alloy or metallic compound was checked, and of magnetic compounds only two oxides, whose O vacancies were 0.3 and 0.9 eV too high."}, "notes": ["It is in a supercell of 70 atoms that repeats every 11.9 Å.", "In the compound the chemical potential of Se is at most its element's, and wherever it is lower, the vacancy costs less by as much.", "Only the neutral defect was calculated, though in a crystal with a gap a charged one may cost less.", "The remaining notes are on the crystal's structure and ground state.", "The gap in r²SCAN+rVV10 is typically 20 to 30% too narrow, by our tests."], "values": {"formation_energy_with_its_atom_put_in_its_element_eV": 3.12, "the_same_with_no_atom_moved_eV": 3.67, "element_as": "trigonal Se (space group P3_121)", "change_of_net_moment_muB": 0.0}, "structure": {"cell": {"a": 6.492, "c": 19.977}, "sites": [["Sc", "6c", 0, 0, 0.1664], ["Si", "6c", 0, 0, 0.4437], ["Se", "18f", -0.0004, 0.34, 0.5857]], "relaxed_in": "r²SCAN+rVV10", "starting_structure": "a guess, made by putting other elements into another crystal's structure, and relaxing or resizing it with learned potentials"}, "ground_state": {"method": "r²SCAN+rVV10", "program": "dft", "energy_above_hull_meV_per_atom": 0, "magnetic_order": "none"}, "notes_on_the_results": {"notes": ["Relaxing moves the nearest atoms: 1 Si by 0.47 Å inwards; 1 Sc by 0.17 Å outwards.", "The crystal's gap in r²SCAN+rVV10 is 1.46 eV, and the vacancy leaves 2.0 electrons in it, about 0.4 eV above the valence band.", "A learned potential (PET-OMat) gave DFT its first guess, and found no other low minimum by pushing the atoms around this vacancy. From the undistorted crystal, DFT reached the same energy."]}, "run_times": {"this_property": ["The learned potential PET-OMat, relaxations of a supercell with a vacancy (69 atoms, 1 defect position): 40 s on 16 vCPUs (AMD EPYC).", "r²SCAN+rVV10 relaxation in a fixed cell, 3 runs (4 k-points): from 42 s (70 atoms, 5 steps) to 59 s (69 atoms, 7 steps) on 16 vCPUs (AMD EPYC), summing to 2.6 min.", "r²SCAN+rVV10 single point, 6 runs (69 atoms): from 22 s (4 k-points) to 2.1 min (3×3×3 k-mesh) on 16 vCPUs (AMD EPYC), summing to 5.5 min.", "r²SCAN+rVV10 single point, 2 runs (10 atoms): 8 s (28 k-points) and 15 s (189 k-points) on 4 vCPUs (AMD EPYC).", "Together these used 2.4 vCPU-hours.", "Its runs, timed or not, include those on the perfect crystal, but not any shared ones behind its element's energy."]}}